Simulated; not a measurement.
{"formula": "Ag2HgGeTe4", "space_group": "I-42m", "property": "electron–phonon coupling and superconductivity", "method": {"name": "An attempt at harmonic phonons and their coupling to the electrons by linear response in r²SCAN, without spin–orbit coupling", "program": "dft", "known_error": "In our tests, several metals that have been made had an imaginary phonon in PBEsol, and of the 48 that didn't, three had one in r²SCAN."}, "notes": ["The second relaxation and the linear response have no dispersion forces.", "The remaining notes are on the crystal's structure and ground state.", "r²SCAN+rVV10 puts Cu's and Ag's filled d levels too high, so such a compound's gap is typically 0.6 to 1.1 eV too narrow, and can close."], "structure": {"cell": {"a": 6.333, "c": 12.622}, "sites": [["Ag", "4d", 0, 0.5, 0.25], ["Hg", "2a", 0, 0, 0], ["Ge", "2b", 0, 0, 0.5], ["Te", "8i", 0.2333, 0.2333, 0.3751]], "relaxed_in": "r²SCAN+rVV10", "starting_structure": "a calculated one from the Alexandria database"}, "values": {"electron_phonon_coupling_lambda": null, "superconducting_temperature_K": null}, "ground_state": {"method": "r²SCAN+rVV10", "program": "dft", "energy_above_hull_meV_per_atom": 12, "magnetic_order": "none"}, "notes_on_the_results": {"notes": ["No value is given. Its phonons are real at the calculated wavevectors but come out imaginary between them, as they do in a crystal that is nearly unstable, or on a mesh that is too coarse. One such is 1.1i meV, at q = (0.08, 0, 0) in the reciprocal axes of the cell that is given, which may be a real instability or the interpolation's fault. There were 2 runs, in which the phonons' mesh, the k-points and the Fermi surface's mesh stood for supercells of the following widths. At 13, 38 and 102 Å, some phonons came out imaginary between the calculated wavevectors. At 18, 36 and 108 Å, the run couldn't be completed. For the linear response, the crystal was first relaxed again in r²SCAN, where its volume is 2.1% larger. Spin–orbit coupling is left out, which may matter with Hg."]}, "run_times": {"this_property": ["r²SCAN single point, 2 runs (8 atoms): 14 s (36 k-points) and 44 s (392 k-points) on 4 vCPUs (Intel Xeon).", "r²SCAN relaxation (8 atoms, 147 k-points, 5 steps): 39 s on 4 vCPUs (Intel Xeon).", "r²SCAN DFPT electron–phonon coupling with its ground state, Boltzmann resistivity and Eliashberg equations, stopped early after an imaginary phonon (8 atoms, 243 k-points, 9-point q-mesh): 86 min on 60 vCPUs (Intel Xeon).", "r²SCAN DFPT electron–phonon coupling with its ground state, Boltzmann resistivity and Eliashberg equations, stopped by an error (8 atoms, 128 k-points, 16-point q-mesh): 2.3 h on 60 vCPUs (Intel Xeon).", "Together these used 226 vCPU-hours."]}}